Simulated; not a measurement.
{"formula": "SrWO4", "space_group": "I4_1/a", "property": "the optical frequencies, with the atoms that move in each", "method": {"name": "lattice dynamics at Γ, starting from the crystal as relaxed in HSE06", "program": "our DFT code", "run_in": "HSE06", "as_run": ["Our DFT code calculated the vibrations at Γ by perturbation theory in HSE06, for the relaxed crystal. The force constants come from a coarser k-mesh than usual, and are corrected by the change that r²SCAN shows between the two."], "in_general": "The harmonic frequencies at the zone centre of the primitive cell are calculated in the ground state's own method and magnetic order, for a metal or an insulator. They leave out the longitudinal shift, anharmonicity and the rest of the zone, so they can't show that a crystal is stable. Against 15 or more crystals' measurements, r²SCAN's and HSE06's highest frequency was typically 2 or 3% off, more if soft. Our DFT code gives the force constants, or VASP the forces on displaced atoms, from which our own scripts take them. The scripts impose the crystal's symmetry and the acoustic sum rule, and find the modes."}, "notes": ["Our DFT code calculated the vibrations at Γ by perturbation theory in HSE06, for the relaxed crystal. The force constants come from a coarser k-mesh than usual, and are corrected by the change that r²SCAN shows between the two."], "structure": {"origin_choice": 2, "cell": {"a": 5.448, "c": 11.979}, "sites": [["Sr", "4a", 0, 0.25, 0.125], ["W", "4b", 0, 0.25, 0.625], ["O", "16f", 0.1379, 0.0153, 0.7069]], "relaxed_in": "HSE06", "starting_structure": "a calculated one from the Materials Project"}, "values": {"lowest_optical_vibration_at_Γ_in_cm⁻¹": 76, "highest_vibration_at_Γ_without_the_longitudinal_shift_in_cm⁻¹": 955}, "notes_on_the_results": {"notes": ["Optical vibrations at Γ in cm⁻¹, each with the element that has the largest share of its kinetic energy: 76 (79% W), 101 (×2, 69% W), 126 (×2, 86% Sr), 133 (72% Sr), 134 (×2, 53% Sr), 144 (×2, 67% O), 154 (94% Sr), 190 (100% O), 231 (×2, 94% O), 244 (100% O), 257 (90% O), 305 (×2, 89% O), 331 (99% O), 335 (100% O), 379 (97% O), 381 (×2, 95% O), 409 (98% O), 411 (100% O), 810 (90% O), 811 (×2, 88% O), 818 (×2, 87% O), 853 (87% O), 954 (100% O), 955 (100% O). In a polar crystal these are the transverse frequencies.", "Each element's frequency in cm⁻¹, if one of its atoms moved in every primitive cell, all in step, with the other atoms held, as a root mean square over sites and directions: Sr 129, W 309 and O 533. The root mean square of all the frequencies at Γ, with the three acoustic ones as zero, is 456 cm⁻¹."]}, "run_times": {"this_calculation": ["Our DFT code, HSE06 DFPT Γ-point phonons with their ground state (12 atoms, 32 k-points): 85 s on 16 vCPUs (AMD EPYC).", "Our DFT code, r²SCAN DFPT Γ-point phonons with their ground state, 2 runs (12 atoms): 10 s (32 k-points) and 42 s (75 k-points) on 16 vCPUs.", "Together these used 37 vCPU-minutes."]}}